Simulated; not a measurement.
{"formula": "Ca4Rh7Sb6", "space_group": "Im-3m", "property": "plasma frequency and Fermi velocity", "method": {"name": "r²SCAN", "program": "The DFT code and BoltzTraP2 26.3.1", "known_error": "In our tests on 28 metals, its plasma frequencies missed the measured ones by 13% in the median and were mostly too high, most of all in the magnets Fe and FeSn, at 1.7 and 2.6 times the measured."}, "notes": ["BoltzTraP2 interpolated the bands from 165 irreducible k-points. The sums over the Fermi surface are at 300 K, without spin–orbit coupling. The plasma frequency is Drude's, unscreened. All electrons are taken to have one mean free path λ, which isn't calculated. Correlations that make electrons heavier are left out."], "structure": {"cell": {"a": 8.745}, "sites": [["Ca", "8c", 0.25, 0.25, 0.25], ["Rh", "2a", 0, 0, 0], ["Rh", "12d", 0.25, 0, 0.5], ["Sb", "12e", 0.32, 0, 0]], "relaxed_in": "r²SCAN", "starting_structure": "a calculated one from the Alexandria database"}, "values": {"plasma_frequency_eV": 2.29, "rms_fermi_velocity_1e5_m_per_s": 3.26, "resistivity_times_mean_free_path_1e-16_ohm_m2": 32.1}, "ground_state": {"method": "r²SCAN", "program": "dft", "energy_above_hull_meV_per_atom": 0, "magnetic_order": "none"}, "notes_on_the_results": {"notes": ["On their own k-mesh, these sums have 0.37 states per eV and atom at the Fermi level."]}, "run_times": {"this_property": ["r²SCAN single point with band energies (17 atoms, 6×6×6 k-mesh, bands at 16 k-points): 24 s on 4 vCPUs (AMD EPYC).", "r²SCAN single point with band energies, 6 runs (17 atoms, 6×6×6 k-mesh): from 8 s (bands at 35 k-points) to 42 s (bands at 320 k-points) on 16 vCPUs (AMD EPYC), summing to 2.5 min.", "BoltzTraP2, band interpolation and Boltzmann transport, 4 runs (17 atoms): from 3 s (5 bands, 16 irreducible k-points) to 3 s (6 bands, 165 irreducible k-points) on 4 vCPUs (AMD EPYC), summing to 12 s.", "Together these used 42 vCPU-minutes."]}}